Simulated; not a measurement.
{"material": "amorphous SiO₂/largely crystalline HfO₂ with an oxide layer of 75% Sr and 25% Ca", "family": "dipole layers between amorphous silica and largely crystalline hafnia", "design": {"dopant": "Sr", "codopant": "Ca", "share": 25}, "added_cations_1e14_per_cm2": {"Ca": 1.81, "Sr": 5.44}, "method": "Learned potentials made this structure. NEP89 quenched the two films, and PET-MAD relaxed them, and then, with every mass set to 25 u, melted the middle of the stack at 5000 K, held it at 3200 K for 4.5 ps, cooled it to 1400 K in 9 ps and then to 100 K, and relaxed it. r²SCAN at 500 eV (PAW, Γ point, dipole correction) then relaxed it for up to 12 steps, towards 0.12 eV/Å. Atoms tagged 0 stayed where the potentials put them, and those tagged 2 moved as one body. The undoped stacks' and crystalline oxides' values were calculated beforehand in the DFT code, with the same PAW files. A threshold shift is the vacuum step of a blank, which is the same stack with a layer of HfO₂, less this stack's.", "check_against_measurements": "This method missed its check: for six elements, differences between mean shifts were 0.32 V off, where 0.25 was allowed and predicting no change gives 0.44. That supports a large change's direction, and not its size. The other quantities are unchecked. No measured shift was compared for Ca. Measured with Sr alone, in other stacks: the most negative of five caps of unknown dose (Kirsch et al., Applied Physics Letters, 2008), whose shifts were 0.25 to 0.6 V in size (Sivasubramani et al., VLSI Symposium 2007).", "limits": "There is no silicon channel, gate metal or fixed charge, and the layer was put at the interface by hand. The potentials have no explicit long-range electrostatics. PET-MAD's energies favour large dipoles more than r²SCAN's do, so it probably exaggerates differences between layers. The slab's free faces can set its gap. The melt's height is fixed by an assumed volume for each oxide, which the added thickness mostly repeats.", "note": "This is one small glass. Its step scatters from glass to glass by 0.6 to 1.2 V, depending on the layer, so only the mean of many is a prediction. A state's shares are as the DFT code divides it among the atoms, and another division would give other shares.", "zero_of_the_shifts": "The blank only adds HfO₂ to HfO₂, which should shift nothing, yet its vacuum step lies 0.26 ± 0.05 V from that of the stack with no layer, for an unknown cause. So the zero of these shifts is unsure by about that much, and those from the blank were mostly more negative than the measured ones.", "threshold_shift_of_all_cells_V": {"mean": -1.085, "standard_error": 0.088, "cells": 127, "mean_from_the_stack_with_no_layer": -0.816}, "r2SCAN": {"vacuum_step_hafnia_less_silica_eV": -0.469, "slab_gap_eV": 3.924, "highest_filled_state_shares": {"O": 0.95, "Si": 0.0, "Hf": 0.04, "Sr": 0.01, "Ca": 0.0}, "lowest_empty_state_shares": {"O": 0.64, "Si": 0.1, "Hf": 0.03, "Sr": 0.21, "Ca": 0.02}, "threshold_shift_V": -1.176, "largest_force_left_eV_per_angstrom": 0.108, "dopants": {"Ca": {"effective_coordination_number": 4.7, "oxygen_bond_angstrom": 2.31, "share_of_its_oxygens_on_Si": 0.1, "share_of_its_oxygens_on_Hf": 0.9}, "Sr": {"effective_coordination_number": 4.59, "oxygen_bond_angstrom": 2.458, "share_of_its_oxygens_on_Si": 0.42, "share_of_its_oxygens_on_Hf": 0.62}}, "Si_O_Si_bridges": 46, "oxygens_on_one_Si": 5, "O_O_bonds": 0}, "structure_from_the_learned_potentials": {"cell_angstrom": [10.5, 10.5, 29.0], "elements": "O Si Si O O Si Si O O Si O O Si O O O O O Si O O O O O O O O O Si O O Si O O O Si Si O O O Si O O O Si O O Si O O Si Si Si O Si O O O O Si O O Si Si Si O Si Si O O O O O O Hf O Hf Hf O O O O Hf Hf O Hf O O O O O O Hf Hf O O Hf Hf O O Hf O O Hf Hf O O O O Hf Hf O O Hf O O Hf O O O O O Hf O O Hf O Hf O Hf O O O O Hf O O O Hf O O O O Hf Sr Sr O O O Ca Sr Sr Ca Sr O Sr O O O O", "tags": "0111010000010110100011110101010100000000111101111010001110010101110110011122112221212211122212112211221222211112112111221212121112222212112211211111111111111111", "positions_angstrom": [[0.079, 10.281, 7.743], [6.124, 3.775, 13.229], [6.971, 5.63, 11.044], [1.107, 3.646, 9.902], [1.404, 2.57, 7.539], [6.843, 3.272, 9.197], [5.028, 10.358, 7.107], [2.867, 2.865, 5.429], [10.083, 4.404, 7.763], [9.795, 4.608, 6.151], [2.537, 8.238, 8.511], [8.174, 2.792, 9.98], [1.362, 2.436, 5.918], [9.135, 8.875, 11.942], [4.76, 0.436, 11.18], [9.0, 10.304, 5.584], [7.995, 6.878, 10.741], [5.268, 10.115, 8.686], [1.043, 3.939, 8.339], [8.203, 4.44, 5.8], [8.707, 9.118, 9.31], [5.634, 6.405, 11.549], [9.877, 0.882, 10.04], [1.248, 6.384, 10.05], [4.459, 1.349, 6.804], [0.978, 9.503, 13.132], [0.972, 0.906, 5.527], [4.398, 8.371, 10.404], [0.024, 10.211, 6.106], [1.745, 4.692, 12.14], [4.045, 9.175, 6.574], [4.547, 2.097, 10.975], [6.815, 3.069, 7.583], [0.403, 8.743, 5.584], [2.076, 5.134, 7.944], [9.358, 0.05, 8.795], [3.682, 5.298, 8.166], [0.218, 3.483, 5.391], [10.279, 6.094, 5.701], [7.656, 1.917, 5.464], [4.286, 6.808, 10.803], [0.764, 8.8, 10.415], [7.236, 4.56, 12.259], [3.022, 2.489, 10.789], [0.621, 7.326, 6.324], [3.964, 5.648, 9.736], [5.177, 2.782, 12.308], [5.29, 9.706, 10.234], [6.725, 9.305, 10.938], [2.228, 7.192, 6.114], [0.263, 8.645, 11.991], [4.264, 2.882, 6.275], [7.805, 0.562, 6.329], [8.265, 0.832, 7.874], [9.155, 1.994, 11.006], [5.529, 2.478, 9.744], [6.732, 4.85, 9.647], [6.435, 10.212, 6.325], [4.238, 3.925, 7.532], [1.583, 6.173, 11.6], [4.31, 6.599, 7.412], [0.545, 7.071, 12.465], [3.308, 7.849, 7.123], [1.562, 3.108, 11.498], [1.137, 7.763, 9.187], [8.425, 1.288, 12.225], [7.058, 3.302, 6.012], [8.143, 8.507, 10.696], [3.076, 6.849, 11.913], [5.545, 3.432, 5.396], [0.199, 7.421, 7.909], [6.701, 2.658, 14.284], [9.685, 7.375, 19.971], [7.044, 4.032, 19.338], [4.204, 3.799, 22.083], [0.322, 3.802, 23.558], [9.113, 0.465, 17.303], [3.038, 7.265, 17.81], [5.62, 5.554, 21.601], [3.09, 5.549, 21.796], [2.764, 0.298, 23.606], [2.256, 2.22, 17.973], [6.868, 2.048, 23.184], [0.516, 5.585, 19.448], [8.341, 5.55, 21.796], [6.869, 9.048, 23.184], [1.688, 0.295, 19.682], [9.593, 0.43, 19.719], [4.585, 5.724, 17.851], [8.013, 7.298, 23.608], [5.573, 3.802, 23.556], [5.617, 2.052, 21.598], [6.103, 2.562, 16.233], [1.619, 9.047, 23.185], [4.727, 0.116, 19.857], [9.656, 3.837, 19.913], [1.619, 5.548, 23.186], [4.205, 7.3, 22.085], [9.779, 8.978, 17.814], [9.46, 5.73, 17.944], [1.618, 2.048, 23.184], [0.323, 0.302, 23.557], [1.896, 5.447, 17.743], [9.456, 3.799, 22.084], [9.455, 7.301, 22.084], [0.322, 7.304, 23.56], [0.368, 2.053, 21.6], [0.023, 0.338, 15.974], [7.333, 7.566, 16.567], [8.414, 7.531, 18.267], [5.68, 5.458, 19.546], [3.091, 9.048, 21.796], [5.214, 4.827, 14.023], [8.542, 3.838, 18.058], [8.014, 0.298, 23.606], [1.671, 3.914, 19.765], [6.262, 9.411, 16.354], [4.694, 8.65, 17.66], [2.763, 7.296, 23.608], [3.09, 2.051, 21.795], [7.206, 9.584, 18.41], [8.34, 9.05, 21.796], [5.595, 8.839, 19.493], [2.765, 3.798, 23.609], [9.989, 2.346, 17.793], [9.454, 0.3, 22.083], [4.355, 7.269, 19.963], [3.158, 3.943, 18.262], [1.936, 9.002, 17.706], [4.204, 0.3, 22.083], [5.572, 0.304, 23.557], [0.37, 5.554, 21.601], [8.341, 2.05, 21.794], [5.572, 7.302, 23.559], [0.666, 9.109, 19.426], [0.369, 9.052, 21.6], [2.807, 7.236, 15.766], [7.551, 1.963, 17.545], [6.869, 5.548, 23.185], [5.619, 9.052, 21.601], [5.557, 8.947, 14.561], [4.348, 3.924, 19.9], [8.015, 3.798, 23.608], [0.722, 2.083, 19.433], [0.008, 1.224, 13.764], [2.956, 4.057, 14.453], [5.251, 0.722, 16.498], [7.854, 10.468, 15.714], [1.929, 2.45, 13.033], [3.339, 0.29, 18.002], [6.896, 1.436, 19.75], [3.423, 8.444, 13.859], [5.857, 5.968, 15.929], [0.538, 8.536, 15.775], [6.909, 7.117, 19.485], [6.722, 0.283, 13.357], [7.196, 4.325, 16.58], [1.681, 7.28, 19.49], [10.396, 2.747, 11.731], [4.33, 3.425, 16.519]]}, "structure_after_r2SCAN": {"cell_angstrom": [10.5, 10.5, 29.0], "elements": "O Si Si O O Si Si O O Si O O Si O O O O O Si O O O O O O O O O Si O O Si O O O Si Si O O O Si O O O Si O O Si O O Si Si Si O Si O O O O Si O O Si Si Si O Si Si O O O O O O Hf O Hf Hf O O O O Hf Hf O Hf O O O O O O Hf Hf O O Hf Hf O O Hf O O Hf Hf O O O O Hf Hf O O Hf O O Hf O O O O O Hf O O Hf O Hf O Hf O O O O Hf O O O Hf O O O O Hf Sr Sr O O O Ca Sr Sr Ca Sr O Sr O O O O", "tags": "0111010000010110100011110101010100000000111101111010001110010101110110011122112221212211122212112211221222211112112111221212121112222212112211211111111111111111", "positions_angstrom": [[0.079, 10.281, 7.743], [6.03, 3.847, 13.1], [6.93, 5.67, 10.962], [1.067, 3.672, 9.887], [1.404, 2.57, 7.539], [6.789, 3.279, 9.185], [5.028, 10.358, 7.107], [2.867, 2.865, 5.429], [10.083, 4.404, 7.763], [9.795, 4.608, 6.151], [2.537, 8.238, 8.511], [8.128, 2.82, 9.947], [1.362, 2.436, 5.918], [9.065, 8.857, 11.9], [4.705, 0.457, 11.145], [9.0, 10.304, 5.584], [7.97, 6.886, 10.627], [5.268, 10.115, 8.686], [1.043, 3.939, 8.339], [8.203, 4.44, 5.8], [8.684, 9.133, 9.281], [5.625, 6.477, 11.488], [9.881, 0.925, 10.002], [1.241, 6.408, 10.044], [4.459, 1.349, 6.804], [0.858, 9.587, 13.067], [0.972, 0.906, 5.527], [4.299, 8.408, 10.426], [0.024, 10.211, 6.106], [1.662, 4.707, 12.11], [4.045, 9.175, 6.574], [4.47, 2.109, 10.892], [6.815, 3.069, 7.583], [0.403, 8.743, 5.584], [2.076, 5.134, 7.944], [9.358, 0.05, 8.795], [3.682, 5.298, 8.166], [0.218, 3.483, 5.391], [10.279, 6.094, 5.701], [7.656, 1.917, 5.464], [4.236, 6.832, 10.808], [0.724, 8.83, 10.38], [7.186, 4.61, 12.176], [2.939, 2.467, 10.728], [0.621, 7.326, 6.324], [3.932, 5.663, 9.736], [5.118, 2.833, 12.179], [5.231, 9.709, 10.229], [6.67, 9.293, 10.89], [2.228, 7.192, 6.114], [0.19, 8.681, 11.945], [4.264, 2.882, 6.275], [7.805, 0.562, 6.329], [8.265, 0.832, 7.874], [9.118, 2.018, 10.957], [5.467, 2.465, 9.665], [6.655, 4.865, 9.581], [6.435, 10.212, 6.325], [4.238, 3.925, 7.532], [1.544, 6.197, 11.6], [4.31, 6.599, 7.412], [0.506, 7.122, 12.435], [3.308, 7.849, 7.123], [1.504, 3.116, 11.475], [1.13, 7.778, 9.183], [8.38, 1.263, 12.132], [7.058, 3.302, 6.012], [8.089, 8.512, 10.648], [3.042, 6.841, 11.926], [5.545, 3.432, 5.396], [0.199, 7.421, 7.909], [6.649, 2.749, 14.126], [9.47, 7.589, 19.728], [6.822, 4.282, 19.033], [3.963, 4.036, 21.826], [0.081, 4.039, 23.3], [8.922, 0.655, 17.127], [2.85, 7.476, 17.624], [5.378, 5.791, 21.343], [2.849, 5.786, 21.538], [2.523, 0.535, 23.348], [2.019, 2.468, 17.71], [6.626, 2.285, 22.926], [0.294, 5.806, 19.204], [8.1, 5.786, 21.538], [6.627, 9.284, 22.926], [1.453, 0.533, 19.415], [9.356, 0.674, 19.424], [4.385, 5.931, 17.598], [7.772, 7.534, 23.35], [5.332, 4.039, 23.298], [5.376, 2.289, 21.341], [5.926, 2.743, 16.025], [1.378, 9.283, 22.928], [4.506, 0.356, 19.576], [9.432, 4.06, 19.644], [1.377, 5.785, 22.928], [3.964, 7.536, 21.827], [9.572, 9.162, 17.605], [9.252, 5.956, 17.688], [1.377, 2.285, 22.926], [0.082, 0.539, 23.299], [1.68, 5.678, 17.514], [9.215, 4.036, 21.826], [9.214, 7.537, 21.826], [0.081, 7.54, 23.302], [0.127, 2.29, 21.342], [-0.096, 0.478, 15.88], [7.14, 7.735, 16.352], [8.2, 7.737, 18.06], [5.467, 5.69, 19.3], [2.85, 9.285, 21.538], [5.064, 4.865, 13.86], [8.342, 4.064, 17.781], [7.773, 0.534, 23.349], [1.455, 4.14, 19.539], [6.09, 9.576, 16.139], [4.506, 8.869, 17.404], [2.522, 7.533, 23.351], [2.849, 2.288, 21.537], [7.004, 9.795, 18.181], [8.099, 9.286, 21.538], [5.376, 9.073, 19.246], [2.523, 4.035, 23.352], [9.778, 2.583, 17.513], [9.213, 0.537, 21.825], [4.118, 7.507, 19.683], [2.937, 4.172, 18.053], [1.748, 9.201, 17.494], [3.962, 0.536, 21.825], [5.331, 0.54, 23.299], [0.128, 5.79, 21.344], [8.1, 2.287, 21.536], [5.331, 7.539, 23.302], [0.466, 9.321, 19.19], [0.128, 9.289, 21.342], [2.63, 7.436, 15.568], [7.339, 2.158, 17.326], [6.628, 5.785, 22.928], [5.378, 9.289, 21.343], [5.442, 9.037, 14.35], [4.142, 4.15, 19.66], [7.773, 4.035, 23.35], [0.491, 2.322, 19.176], [-0.13, 1.324, 13.714], [2.783, 4.154, 14.402], [5.053, 0.892, 16.152], [7.707, 10.619, 15.512], [1.87, 2.451, 12.988], [3.11, 0.531, 17.725], [6.656, 1.685, 19.516], [3.263, 8.675, 13.707], [5.672, 6.171, 15.678], [0.346, 8.65, 15.608], [6.68, 7.351, 19.262], [6.571, 0.412, 13.233], [7.036, 4.52, 16.277], [1.467, 7.493, 19.275], [10.326, 2.805, 11.683], [4.161, 3.583, 16.376]]}, "run_times": ["melt and quench of 2 cells with the learned potential PET-MAD, 64 runs (160 atoms): 2,532 to 5,174 s each on 4 vCPUs (AMD EPYC, Intel Xeon).", "r²SCAN relaxation, 127 runs (160 atoms): 103 to 1,049 s each on 16 vCPUs (AMD EPYC, Intel Xeon).", "HSE06 single point, 4 runs (160 atoms): 415 to 643 s each on 16 vCPUs (AMD EPYC)."]}